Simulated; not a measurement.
{"formula": "BiCu6Se6", "space_group": "Pnma", "property": "band gap", "method": {"name": "HSE06, without phonons or spin–orbit coupling", "program": "dft", "known_error": "In our tests HSE06 closed several narrow gaps, of up to 0.3 eV, and an optical one of 0.75 eV. A zero can also be false where the real crystal has a lower symmetry."}, "notes": ["The calculation keeps the crystal's symmetry, so it could miss a gap that needs orbitals or charges to order, or atoms to pair."], "values": {"band_gap_eV": 0.0, "band_gap_with_spin_orbit_eV": null}, "structure": {"cell": {"a": 9.625, "b": 3.984, "c": 27.059}, "sites": [["Bi", "4c", 0.1021, 0.25, 0.1402], ["Cu", "4c", 0.0294, 0.25, 0.6151], ["Cu", "4c", 0.0728, 0.25, 0.523], ["Cu", "4c", 0.0826, 0.25, 0.9935], ["Cu", "4c", 0.1614, 0.25, 0.7606], ["Cu", "4c", 0.1738, 0.25, 0.287], ["Cu", "4c", 0.278, 0.25, 0.4454], ["Se", "4c", 0.0243, 0.25, 0.435], ["Se", "4c", 0.1388, 0.25, 0.8999], ["Se", "4c", 0.2146, 0.25, 0.6729], ["Se", "4c", 0.3211, 0.25, 0.8329], ["Se", "4c", 0.3324, 0.25, 0.5341], ["Se", "4c", 0.4808, 0.25, 0.2684]], "relaxed_in": "r²SCAN", "starting_structure": "a calculated one from the Materials Project"}, "ground_state": {"method": "r²SCAN", "program": "dft", "energy_above_hull_meV_per_atom": 28, "band_gap_eV": 0.0, "band_gap_with_spin_orbit_eV": 0.0, "magnetic_order": "none"}, "notes_on_the_results": {"notes": ["HSE06 with spin–orbit coupling wasn't run, since it would probably need more memory than a run is given here.", "The remaining notes are on the crystal's structure and ground state.", "The ground state's Fermi level lies about 0.5 eV below a gap of about 0.3 eV, with 4 holes between them for every 52 atoms."]}, "run_times": {"this_property": ["HSE06 single point with band energies (52 atoms, 10 k-points, bands at 3 k-points): 1.8 min on 32 vCPUs (AMD EPYC).", "HSE06 single point (52 atoms, 10 k-points): 82 s on 32 vCPUs (AMD EPYC).", "Together these used 1.7 vCPU-hours."]}}